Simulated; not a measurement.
{"formula": "Mg2Au2Zn", "space_group": "Immm", "property": "Mössbauer parameters", "of": {"nucleus": "197Au"}, "method": {"name": "r²SCAN", "program": "dft", "known_error": "Those of linear gold(I) were 11 to 38% too small, and those of square-planar gold(III) up to 1.9 mm/s off, most of all where the measured one is near zero."}, "notes": ["Spin–orbit coupling is left out, which can move the gradients at and beside Au. In our tests it moved some heavy elements' by next to nothing, and Bi's in Bi₂Se₃ by over half.", "The line was fitted to shifts from −1.47 to +2.45 mm/s, so one outside that range may be further off."], "structure": {"cell": {"a": 4.219, "b": 5.636, "c": 7.775}, "sites": [["Mg", "4i", 0, 0, 0.3076], ["Au", "4g", 0, 0.2608, 0], ["Zn", "2b", 0, 0.5, 0.5]], "relaxed_in": "r²SCAN", "starting_structure": "a calculated one from the Alexandria database"}, "values": {"sites": {"Au": {"isomer_shift_mm_per_s": null, "quadrupole_splitting_mm_per_s": 2.74, "Vzz_1e21_V_per_m2": 23.6, "asymmetry": 0.76, "Vzz_axis": "along c"}}}, "ground_state": {"method": "r²SCAN", "program": "dft", "energy_above_hull_meV_per_atom": 60, "magnetic_order": "none"}, "notes_on_the_results": {"notes": ["The parameters are for atoms at rest. Velocities are for the γ ray of 77.3 keV. The splitting has the sign of eQVzz, for the ground level's tabulated quadrupole moment Q of +547 mb (Stone, IAEA, INDC(NDS)-0833, 2021).", "At Au the isomer shift comes out as +3.88 mm/s.", "By Löwdin's projections in the DFT code, Au's d orbitals hold 9.80 electrons, and dxy + dx²−y² − (dxz + dyz)/2 − dz² is −0.04, with z along the axis of Vzz. These counts move charge from anions to cations, so they compare only between sites with like neighbours, and to about 0.03 electron. A positive imbalance makes Vzz more positive, but uneven p orbitals, which aren't counted, often outweigh it.", "The isomer shift is against a source in Pt, from the density at the nucleus by a straight line that is fitted to the measured shifts of 12 sites. It misses those by nearly a fifth of their range, so the shift isn't given as a value."]}, "run_times": {"this_property": ["r²SCAN single point with electric field gradients (5 atoms, 4,608 k-points): 86 s on 4 vCPUs (Intel Xeon).", "r²SCAN single point with electric field gradients on a coarser k-mesh as a check (5 atoms, 2,025 k-points): 32 s on 4 vCPUs (Intel Xeon).", "r²SCAN single point (5 atoms, 1,152 k-points): 47 s on 4 vCPUs (Intel Xeon).", "Together these used 11 vCPU-minutes."]}}